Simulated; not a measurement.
{"formula": "Tm2S3", "space_group": "Ia-3", "property": "relaxed structure and ground state", "method": {"name": "SCAN", "program": "VASP 6.6.1", "in_general": "The crystal is relaxed with density functional theory in VASP, a plane-wave PAW code, using SCAN, a meta-GGA functional, with spin. DFT starts from a learned potential's guess (PET-MAD or PET-OMat) where that lies near the starting structure, and from the starting structure too where the guess goes far. A few collinear magnetic orders are tried wherever a moment survives, and the relaxation keeps the starting symmetry unless such an order lowers it. All this is at 0 K, for perfectly ordered crystals, without zero-point energy, spin–orbit coupling, a Hubbard U or long-range dispersion forces. VASP gives the energies, forces and stresses, and our own optimiser moves the atoms and the cell, with the stress corrected for the finite cutoff.", "caveats": ["Tm's empty 4f level may really lie below the conduction band, and narrow the gap.", "Holding 4f in the core can leave false steps in formation energy against La and Lu, which keep it in the valence. We haven't measured them in SCAN. A frozen 4f shell overstates the lanthanides' contraction. In our r²SCAN tests against measured cells, insulators' volumes were typically 2% too large with Pr or Nd and 1 to 2% too small with Dy to Tm, against 0.5% too large with Y, La or Lu.", "Our PAW files hold the 4f electrons of Tm in the core, as those of a trivalent ion, so its 4f moments and levels are left out unless a method treats that shell by name."]}, "notes": ["Tm is calculated as trivalent, with its 4f electrons held in the core, so their moment and levels are left out.", "Holding 4f in the core can leave false steps in formation energy against La and Lu, which keep it in the valence. We haven't measured them in SCAN. A frozen 4f shell overstates the lanthanides' contraction. In our r²SCAN tests against measured cells, insulators' volumes were typically 2% too large with Pr or Nd and 1 to 2% too small with Dy to Tm, against 0.5% too large with Y, La or Lu. Tm's empty 4f level may really lie below the conduction band, and narrow the gap."], "values": {"volume_Å3_per_atom": 24.07, "density_g_per_cm3": 5.99, "formation_energy_eV_per_atom": -2.361, "band_gap_eV": 2.59, "least_direct_gap_eV": 2.59, "magnetic_order_without_4f_moments": "none"}, "structure": {"cell": {"a": 12.441}, "sites": [["Tm", "8a", 0, 0, 0], ["Tm", "24d", 0.2979, 0, 0.25], ["S", "48e", 0.0894, 0.1434, 0.6334]], "relaxed_in": "SCAN", "starting_structure": "a measured one from the Crystallography Open Database", "before_relaxation": {"space_group": "Ia-3", "cell": {"a": 12.489}, "sites": [["Tm", "8a", 0, 0, 0], ["Tm", "24d", 0.2978, 0, 0.25], ["S", "48e", 0.0891, 0.1438, 0.6334]]}}, "measured": ["Measured at an unlisted temperature: a = 12.489 Å (Zhurnal Neorganicheskoi Khimii 35, 869, 1990; COD 1537163). The relaxed volume is 1.1% smaller. In the measured cell, the relaxed fractional coordinates put every atom within 0.01 Å of its measured place."], "notes_on_the_results": {"notes": ["Relaxed Tm₂S₃: space group Ia-3, 40 atoms in the primitive cell, 24.07 Å³ per atom, 5.99 g/cm³", "Neighbours: Tm1 has 6 S at 2.68 Å [TmS₆ octahedron, angles 83 to 97°]. Tm2 has 6 S (2 at 2.68, 2 at 2.69 and 2 at 2.70 Å). S has 4 Tm (2 at 2.68, 1 at 2.69 and 1 at 2.70 Å). The shortest Tm–Tm distance is 4.00 Å.", "Formation energy: −2.361 eV per atom, from hcp Tm (space group P6_3/mmc, with weak ferromagnetic 5d moments in SCAN) and orthorhombic S₈ (space group Fddd).", "Magnetism: no moments survive from a start with parallel spins. Tm's 4f moment is left out, since its 4f electrons are held in the core.", "Band gap (SCAN): 2.59 eV, direct, at Γ."]}, "run_times": {"this_calculation": ["The learned potential PET-OMat, first guess at the structure, which DFT may not use (40 atoms): 7 s on 4 vCPUs (Intel Xeon).", "VASP, SCAN single point (40 atoms, 2×2×2 k-mesh, spin-polarised, light settings): 12 min on 4 vCPUs (Intel Xeon).", "VASP, SCAN single point (40 atoms, 3×3×3 k-mesh): 5.5 min on 16 vCPUs (Intel Xeon).", "The learned potential PET-OMat, finite-difference Hessian to precondition DFT's relaxation (40 atoms): 9 s on 4 vCPUs (Intel Xeon).", "VASP, SCAN relaxation (40 atoms, 2×2×2 k-mesh, 3 steps): 8.0 min on 16 vCPUs (Intel Xeon).", "VASP, SCAN single point with band energies (40 atoms, 3×3×3 k-mesh, bands at 10 k-points): 16 min on 16 vCPUs (AMD EPYC).", "Together these used 8.7 vCPU-hours."]}}